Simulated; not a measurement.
{"formula": "Mg2TeSe", "space_group": "R3m", "property": "electric field gradients and quadrupole couplings", "method": {"name": "r²SCAN+rVV10", "program": "dft", "known_error": "In our tests on 74 crystals, 83 quadrupole couplings of various elements lay typically 10% from the measured ones, and within 25% four times in five, though small ones can be far off."}, "notes": ["The gradients are for atoms at rest. Vzz is the tensor's principal value of largest size. A coupling is the size of eQVzz/h, for the isotope's tabulated quadrupole moment Q (Stone, IAEA, INDC(NDS)-0833, 2021). A site's number counts its element's sites in the structure's order.", "Spin–orbit coupling is left out, which can move the gradients at and beside Te. In our tests it moved some heavy elements' by next to nothing, and Bi's in Bi₂Se₃ by over half.", "The remaining notes are on the crystal's structure and ground state.", "The gap in r²SCAN+rVV10 is typically 20 to 30% too narrow, by our tests.", "With spin–orbit coupling a gap in r²SCAN+rVV10 is usually too narrow, so it needn't be nearer the real one than the gap without."], "caution": "The crystal's structure or ground state is in some doubt; see the notes after the results.", "structure": {"cell": {"a": 4.368, "c": 21.47}, "sites": [["Mg", "3a", 0, 0, 0], ["Mg", "3a", 0, 0, 0.4874], ["Te", "3a", 0, 0, 0.617], ["Se", "3a", 0, 0, 0.1196]], "relaxed_in": "r²SCAN+rVV10", "starting_structure": "a calculated one from the Materials Project"}, "values": {"sites": {"Mg1": {"Vzz_1e21_V_per_m2": -0.32, "asymmetry": 0.0, "Vzz_axis": "along c (towards a neighbouring Se)", "isotope": "25Mg", "quadrupole_coupling_size_MHz": 1.56, "highest_NQR_line_MHz": 0.467}, "Mg2": {"Vzz_1e21_V_per_m2": 0.21, "asymmetry": 0.0, "Vzz_axis": "along c (towards a neighbouring Te)", "isotope": "25Mg", "quadrupole_coupling_size_MHz": 1.01, "highest_NQR_line_MHz": 0.304}, "Te": {"Vzz_1e21_V_per_m2": 6.52, "asymmetry": 0.0}, "Se": {"Vzz_1e21_V_per_m2": -3.58, "asymmetry": 0.0}}}, "ground_state": {"method": "r²SCAN+rVV10", "program": "dft", "energy_above_hull_meV_per_atom": 38, "magnetic_order": "none"}, "notes_on_the_results": {"notes": ["The remaining notes are on the crystal's structure and ground state.", "Another structure of this formula, one from Alexandria in space group I-42d, lies 16 meV per atom below the crystal."]}, "run_times": {"this_property": ["r²SCAN+rVV10 single point with electric field gradients (4 atoms, 392 k-points): 7 s on 4 vCPUs (AMD EPYC)."]}}